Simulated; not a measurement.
{"formula": "C18H12FNO3", "space_group": "P-1", "property": "spin–orbit splittings at the band edges", "method": {"name": "r²SCAN with spin–orbit coupling", "program": "dft", "known_error": "In our tests on 11 semiconductors with no atom heavier than tellurium, r²SCAN's split-off energies were typically 5% under the measured ones (in Carrier and Wei, arXiv:cond-mat/0403409), while its gaps are usually too narrow, and its spin splittings have had only one test against measurement (Sakano et al., arXiv:1205.3005)."}, "notes": ["The bands, and so the gap, were made self-consistent with spin–orbit coupling, with no atom moved.", "The crystal has an inversion, which with time reversal keeps every level twofold, so no band's spins are split.", "Coordinates of k are in the reciprocal axes of the conventional cell."], "caution": "The crystal's structure or ground state is in some doubt; see the notes after the results.", "structure": {"cell": {"a": 7.247, "b": 8.022, "c": 11.932, "alpha": 91.72, "beta": 107.45, "gamma": 105.52}, "sites": [["C", "2i", -0.0053, 0.3483, 0.1087], ["C", "2i", 0.1059, 0.7801, 0.9888], ["C", "2i", 0.1158, 0.5575, 0.8524], ["C", "2i", 0.2353, 0.8204, 0.636], ["C", "2i", 0.2338, 0.9573, 0.7099], ["C", "2i", 0.2424, 0.1195, 0.6707], ["C", "2i", 0.2468, 0.8451, 0.5232], ["C", "2i", 0.2566, 0.0076, 0.4836], ["C", "2i", 0.2542, 0.1456, 0.5577], ["C", "2i", 0.2611, 0.032, 0.3616], ["C", "2i", 0.2582, 0.3172, 0.5161], ["C", "2i", 0.2727, 0.2269, 0.1987], ["C", "2i", 0.2746, 0.204, 0.3231], ["C", "2i", 0.2738, 0.3381, 0.3953], ["C", "2i", 0.3135, 0.8225, 0.0415], ["C", "2i", 0.3235, 0.5964, 0.9068], ["C", "2i", 0.3117, 0.5246, 0.2491], ["C", "2i", 0.4192, 0.7311, 0.9979], ["H", "2i", 0.0193, 0.8448, 0.0252], ["H", "2i", 0.0426, 0.4557, 0.7782], ["H", "2i", 0.1719, 0.1105, 0.1402], ["H", "2i", 0.225, 0.6926, 0.6649], ["H", "2i", 0.2234, 0.9368, 0.7976], ["H", "2i", 0.2357, 0.2259, 0.726], ["H", "2i", 0.2461, 0.7378, 0.4656], ["H", "2i", 0.2664, 0.6408, 0.2261], ["H", "2i", 0.3905, 0.9208, 0.1174], ["H", "2i", 0.4109, 0.5239, 0.8782], ["H", "2i", 0.4228, 0.242, 0.1907], ["H", "2i", 0.4738, 0.548, 0.2668], ["O", "2i", 0.2491, 0.9091, 0.2926], ["O", "2i", 0.2503, 0.4395, 0.5763], ["O", "2i", 0.2805, 0.4974, 0.3651], ["N", "2i", 0.2053, 0.3797, 0.1621], ["F", "2i", 0.3768, 0.2262, 0.953]], "relaxed_in": "r²SCAN+rVV10", "starting_structure": "a measured one from the Crystallography Open Database"}, "values": {"r²SCAN_gap_without_the_coupling_eV": 1.13, "r²SCAN_gap_with_the_coupling_eV": 1.13, "valence_top_at": "zone-boundary point k = (0.5, −0.5, 0)", "conduction_bottom_at": "zone-boundary point k = (0.5, 0, −0.5)", "valence_spin_splitting_meV": 0, "valence_spin_splitting_coefficient_α_eV_Å": 0, "conduction_spin_splitting_meV": 0, "conduction_spin_splitting_coefficient_α_eV_Å": 0}, "ground_state": {"method": "r²SCAN+rVV10", "program": "dft", "energy_above_hull_meV_per_atom": 281, "magnetic_order": "none"}, "notes_on_the_results": {"notes": ["Without the coupling, neither edge is a threefold level that lies clear of the other bands, so no split-off energy is given.", "The remaining notes are on the crystal's structure and ground state.", "The crystal's relaxation moved far from the starting structure.", "Its volume ends 8% smaller than in the measured structure from which it began. The calculation leaves out thermal and zero-point expansion.", "In our tests on crystals of molecules, so narrow a gap in r²SCAN+rVV10 was typically 25 to 40% narrower than HSE06's, which may itself be too narrow."]}, "run_times": {"this_property": ["r²SCAN single point, 2 runs (70 atoms): 13 s (18 k-points) and 43 s (75 k-points) on 16 vCPUs (Intel Xeon).", "r²SCAN single point with band energies, 2 runs (70 atoms, 18 k-points): 43 s (bands at 96 k-points) and 46 s (bands at 67 k-points) on 16 vCPUs (Intel Xeon).", "r²SCAN+SOC single point with band energies (70 atoms, 18 k-points, with a search for the band edges over many further k-points): 58 s on 16 vCPUs (Intel Xeon).", "Together these used 54 vCPU-minutes."]}}